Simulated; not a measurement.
{"title": "A matched pair for the selective deposition of Ru: Ru(EtCp)₂, with SiMe₃(NMe₂) as the inhibitor, on Ru(0001) and on hydroxylated Si₃N₄", "precursor": "Ru(EtCp)₂ [bis(ethylcyclopentadienyl)ruthenium]", "inhibitor": "SiMe₃(NMe₂) [(dimethylamino)trimethylsilane]", "co-reactant": "H₂ [hydrogen]", "series": ["Selective deposition: Ru(EtCp)₂ [bis(ethylcyclopentadienyl)ruthenium], after each inhibitor, on two surfaces. The first is bare Ru(0001), and the second is β-Si₃N₄(0001) with 6.0 OH and 6.0 NH per nm²", "Selective deposition: Ru(EtCp)₂ [bis(ethylcyclopentadienyl)ruthenium], after SiMe₃(NMe₂) [(dimethylamino)trimethylsilane], on two surfaces. The first is bare Ru(0001), and the second is each member in turn"], "method": "Plane-wave PAW DFT, on periodic slabs. Learned potentials quenched any glass and proposed the poses and paths, and r²SCAN+rVV10 refined the lowest, so it gives the structures, bond lengths and charges. The other functionals' energies are single points on those structures, with hybrids only where the slab has a gap. A lower pose or path may exist, and only a few sorts of first reaction were searched. On a layer those were up to three sorts at what is left of the surface, and one attack on the inhibitor.", "known_errors": "Such calculations failed our test of whether they predict a measured selectivity. A kinetic rule, which we fixed beforehand, turned their energies into a call of growth on one surface, on the other, or with no selectivity. It was right for 22 of 50 published cases (44%), where always saying “no selectivity” is right for 25. Of the 25 selective cases it got 6 and had 3 backwards, and it called 9 of the other 25 selective. Where all the functionals agreed it was right for 19 of 38. On 24 further cases it got 11, as does that same guess. This tests the slabs, the energies and that rule together, and says nothing of any one energy's accuracy. The simpler comparisons of rates that are given here weren't tested themselves, and neither they nor the methods' agreement should be read as a forecast of whether or where a film grows. Each surface is one small, ideal patch, which is taken to stay as it is. A rate is that of the most reactive site that was found, however scarce, so a face with few such sites can seem as reactive as one with many. Steps, grain boundaries, dirt, later reactions, the precursor's decomposition in the gas and the growth of nuclei are left out, so a ratio of first steps' rates isn't a film's selectivity. This method's transition states missed our check against measurements: r²SCAN+rVV10 put 18 of 19, mostly of small molecules on silicon and metals, lower against the gas than experiments do, and was off by 0.38 eV on average (76% of their mean size, or 3.7 decades in a rate at 250 °C), and rev-vdW-DF2 by 0.30 eV (59%). A second check judged r²SCAN+rVV10's mean errors by pass marks that we fixed beforehand. Its measurements are mostly of small molecules, and its desorptions mostly of weakly bound ones, near 200 K. The 55 free-energy barriers to desorption from metals were 22% off, mostly too high, which passes, but is no better than guessing one value for all (rev-vdW-DF2 was 30% off, mostly too low, and misses). Without Au and Ag r²SCAN+rVV10's error is 32%, which would miss. The 31 on bare oxides and graphite were 18% off, which passes (rev-vdW-DF2 was 29% off, and misses). The 20 prefactors of desorption were 1.5 decades off, mostly too high, which only just passes, but is no better than guessing one value for all. The 16 free-energy barriers to a first reaction on metals were 26% off, mostly too low, which misses (rev-vdW-DF2 was 26% off, mostly too low, and misses). The 14 free-energy barriers to a layer's decomposition on metals were 51% off, mostly too high, which misses, and is no better than guessing one value for all (rev-vdW-DF2 was 50% off, and misses). The worst was four times too high, in a perfect layer that left its fragments no free site, and 3 more layers gave no value. The 10 chances that a precursor reacts at a collision were 4.2 decades off, too high in 8, which misses, and is no better than guessing one value for all (rev-vdW-DF2 was 4.0 decades off, too high in 8, and misses). About half of those references are our estimates from the dose that saturates a face, whereas the calculation is for its best site. The 12 chances that H₂ or CH₄ reacts at a collision with a metal were 1.6 decades off, too high in 12, which passes (rev-vdW-DF2 was 1.0 decades off, too high in 10, and passes). The 43 full layers' densities were 27% off, which misses. On metals the outcome was right for 42 of 43 molecules that react on heating, and 18 of 27 that leave whole, which misses. Another 5 of its slowest cases hadn't ended. No rate was checked for a precursor of Mo, Ru or Hf, on a native oxide, or for any precursor on a layer. The hydroxylated Si₃N₄ slab isn't in its lowest form. The values here count from the slab as it was prepared, unless they say otherwise.", "definitions": "Energies are electronic ones, in eV, with no zero-point term. A binding energy, a top and a reaction energy count from the surface and the molecule apart, and are negative where they lie lower. A reaction's top is its highest saddle, or what stands in for one, and its products may lie higher still. Its barrier is that top above the whole molecule's bound state, as it's given. No barrier was searched between that state and the gas or a path's start, so the desorption barrier is taken as the binding's size. A reaction's values are those of the site where its path was followed, and its product may lie lower at another. A table of the fastest reaction's rates takes each method's own fastest at each temperature. But on a layer each reaction's way in from the gas was followed too, and gives the top where it's the harder step. A layer's loss counts from the intact layer, with any co-reactant apart. It's that of one of the better-held molecules, so a weaker one may go sooner, and the last ones later. A method that has no value for it is given r²SCAN+rVV10's in the fates. Those and the uptakes are a freshly dosed layer's, before any co-reactant. A star marks what is bound to the surface, and ·H a molecule or ligand that has taken up a hydrogen.", "rates": {"about": "Rates are by transition-state theory, from each named method's energies on r²SCAN+rVV10's structures, with a value for each temperature. The spread is the range of the methods' logarithms. rev-vdW-DF2 and optB88-vdW are close kin, so their agreement shows little. Gases are ideal, with their translation, rigid rotation, symmetry number and spin. Calculated vibrations are r²SCAN+rVV10's harmonic ones, of the whole molecule and of the surface's light atoms that it engages. A small imaginary one counts as real, and any under 50 cm⁻¹ is raised to that. Estimated vibrations come from a rule of ours, which turns a gas's rigid motions into soft vibrations and is fitted to calculated ones, so their prefactors are only typical ones. On 919 calculated states, most of them outside that fit, it misses the free energy's thermal part by 12% on average (about 13-fold in a rate at 280 °C), and by far more with bulky ligands, so it's shifted to match a like calculated state where there is one. For a bulky precursor that is bonded or reacting on an insulator's layer, that shift instead comes from fits of ours to how tightly its structure is held, made on about 4,000 calculated states. With each face left out in turn, they miss those states' thermal part by 5% on average (about threefold in a rate at 250 °C). They're less sure in the most crowded states, and at a top that is no saddle. On a conductor's layer the same fits are used, and are less sure, since they were made on insulators. They're corrected there by half of their mean miss on the clean face, for that precursor or else for others. Every site is taken to cover 0.2 nm², to match the calculated one, to ignore its neighbours and to trap each molecule that strikes it while it's empty. Desorption follows from that by detailed balance. “At once” marks a constant over kT/h, about 10¹³ s⁻¹, where this theory fails and no spread is given. A reaction's rate is how fast an unreacted site is converted for good, if that were its only reaction. A product can fall back until its by-product leaves, or until a further step uses it up, which is assumed to take a second. Only the time that a site spends unreacted is counted, so a rate can exceed that step's. A layer's group that leaves as a molecule counts as lost only once it's in the gas. An H atom that splits off an arriving molecule on a metal is assumed not to return. The rate includes the wait for a molecule, so it can't exceed the collisions, and methods that all reach that limit may still differ on the barrier. Tunnelling, other conformers and a weakly bound molecule's free gliding are left out, so the spread isn't the whole error. These are single steps on an ideal face, and not rates of growth.", "celsius": [150, 250, 350], "pressures_Pa": {"precursor": 10, "inhibitor": 100, "co-reactant": 100}}, "surfaces": {"Ru(0001)": {"is": "bare Ru(0001)", "work_function_eV": {"r²SCAN+rVV10": 5.15}}, "hydroxylated Si₃N₄": {"is": "β-Si₃N₄(0001) with 6.0 OH and 6.0 NH per nm²", "note": "The crystal's own narrow channels run straight through the slab, to its held back. Its lowest empty level lies at its back.", "slab's_band_edges_from_the_vacuum_eV": {"r²SCAN+rVV10": {"highest_filled": -6.61, "lowest_empty": -1.92}, "HSE06-D3(BJ)": {"highest_filled": -7.25, "lowest_empty": -2.17}}}}, "precursor_on_the_clean_surfaces": {"Ru(0001)": {"cell": "1.01 nm², 64 atoms before the gas, 3×3 k-points and 510 eV", "doubts": ["Some of these results are doubtful; see the notes after them."], "whole_molecule": {"shortest_distances_Å": {"its Ru to the face's Ru": 2.56, "its C to the face's Ru": 2.14}, "its_most_stretched_bond": "Ru–C, by 114%", "bader_charge_of_the_bound_molecule_e": -0.38, "binding_energy_eV": {"r²SCAN+rVV10": -3.15, "rev-vdW-DF2": -2.7, "optB88-vdW": -2.62, "spread": "0.53 eV (17%)"}, "vibrations": "calculated", "desorption": {"log10_prefactor_per_second_at_250_C": 18.1, "log10_rate_constant_per_second": {"r²SCAN+rVV10": [-20.3, -13.0, -8.0], "rev-vdW-DF2": [-15.0, -8.6, -4.3], "optB88-vdW": [-14.0, -7.9, -3.7], "spread": [6.3, 5.1, 4.3]}}}, "fastest_reaction_by_r²SCAN+rVV10_at_250_C": {"equation": "Ru(EtCp)₂ → C₁₄H₁₇Ru* + H*, by C–H scission", "doubts": ["Its top is the highest structure on the lowest way through all that DFT's search calculated, and may be no true saddle.", "Some of these results are doubtful; see the notes after them."], "sort": "scission of one of its C–H bonds", "lengths_at_its_top_Å": {"C–H, parting": 1.44}, "bader_charge_of_the_gas's_atoms_at_its_end_e": -0.59, "reaction_energy_eV": {"r²SCAN+rVV10": -3.94, "rev-vdW-DF2": -3.44, "optB88-vdW": -3.31, "spread": "0.63 eV (16%)"}, "vibrations": "calculated", "log10_prefactor_per_second_at_250_C": 13.0, "notes_on_the_results": {"doubts": ["An approximate top stands in for its transition state, so its rate is rough.", "On its path the molecule comes near its periodic image, so the values include that contact."]}}, "other_reactions": [{"equation": "Ru(EtCp)₂ → Ru(EtCp)* + EtCp*", "no_result": "DFT followed it, but its top, its product or its rate was unsound, so its values are left out. As calculated it wasn't clearly faster than those that are given, though it might be."}], "notes_on_the_results": {"doubts": ["The bound molecule comes within 2.3 Å of its periodic image, so its energy includes that contact.", "The bound molecule has a bond far longer than in the gas (Ru–C, by 114%), so it's only loosely called whole. Its binding, and the barriers that count from it, are those of a molecule that has already opened or partly come apart."]}}}, "inhibitor_on_the_clean_surfaces": {"Ru(0001)": {"cell": "1.01 nm², 64 atoms before the gas, 3×3 k-points and 510 eV", "whole_molecule": {"shortest_distances_Å": {"its N to the face's Ru": 2.35}, "its_most_stretched_bond": "Si–N, by 5%", "bader_charge_of_the_bound_molecule_e": 0.03, "binding_energy_eV": {"r²SCAN+rVV10": -1.45, "rev-vdW-DF2": -1.1, "optB88-vdW": -1.15, "spread": "0.35 eV (24%)"}, "vibrations": "calculated", "desorption": {"log10_prefactor_per_second_at_250_C": 18.7, "log10_rate_constant_per_second": {"r²SCAN+rVV10": [1.7, 5.0, 7.2], "rev-vdW-DF2": [5.9, 8.4, 10.0], "optB88-vdW": [5.3, 7.9, 9.6], "spread": [4.2, 3.4, 2.8]}}}, "fastest_reaction_by_r²SCAN+rVV10_at_250_C": {"equation": "SiMe₃(NMe₂) → C₅H₁₄NSi* + H*, by C–H scission", "doubts": ["Some of these results are doubtful; see the notes after them."], "sort": "scission of one of its C–H bonds", "lengths_at_its_top_Å": {"C–H, parting": 1.45}, "bader_charge_of_the_gas's_atoms_at_its_end_e": -0.6, "reaction_energy_eV": {"r²SCAN+rVV10": -2.25, "rev-vdW-DF2": -1.81, "optB88-vdW": -1.68, "spread": "0.57 eV (25%)"}, "vibrations": "calculated", "log10_prefactor_per_second_at_250_C": 12.0, "notes_on_the_results": {"doubts": ["Its reaction energy is that of a lower form of the product, to which no way was calculated."]}}, "other_reactions": [{"equation": "SiMe₃(NMe₂) → SiMe₃* + NMe₂*", "doubts": ["Some of these results are doubtful; see the notes after them."], "r²SCAN+rVV10": {"reaction_energy_eV": -2.14}, "notes_on_the_results": {"doubts": ["No path was found.", "On its path the molecule comes near its periodic image, so the values include that contact.", "Its reaction energy is that of a lower form of the product, to which no way was calculated."]}}]}, "hydroxylated Si₃N₄": {"cell": "1.50 nm², 150 atoms before the gas, 1×1 k-points and 540 eV", "whole_molecule": {"shortest_distances_Å": {"its N to the face's H": 1.51}, "bader_charge_of_the_bound_molecule_e": 0.13, "binding_energy_eV": {"r²SCAN+rVV10": -0.94, "rev-vdW-DF2": -0.92, "optB88-vdW": -1.1, "HSE06-D3(BJ)": -0.99, "ωB97M-V": -0.89, "spread": "0.21 eV (22%)"}, "vibrations": "calculated", "desorption": {"log10_prefactor_per_second_at_250_C": 17.7, "log10_rate_constant_per_second": {"r²SCAN+rVV10": [7.4, 9.4, 10.7], "rev-vdW-DF2": [7.6, 9.6, 10.9], "optB88-vdW": [5.5, 7.9, 9.4], "HSE06-D3(BJ)": [6.8, 8.9, 10.3], "ωB97M-V": [7.9, 9.8, 11.1], "spread": [2.4, 1.9, 1.7]}}}, "fastest_reaction_by_r²SCAN+rVV10_at_250_C": {"equation": "O–H* + SiMe₃(NMe₂) → O–SiMe₃* + HNMe₂", "doubts": ["Some of these results are doubtful; see the notes after them."], "sort": "exchange of its NMe₂ with the face's O–H", "lengths_at_its_top_Å": {"O–H, parting": 2.28, "H–N, forming": 1.01, "Si–O, forming": 1.79}, "reaction_energy_with_the_by_product_in_the_gas_eV": {"r²SCAN+rVV10": -0.99, "rev-vdW-DF2": -0.93, "optB88-vdW": -1.08, "HSE06-D3(BJ)": -1.11, "ωB97M-V": -1.05, "spread": "0.18 eV (18%)"}, "desorption_barrier_of_the_by_product_eV": {"r²SCAN+rVV10": 0.81, "rev-vdW-DF2": 0.8, "optB88-vdW": 0.91, "HSE06-D3(BJ)": 0.82, "ωB97M-V": 0.74, "spread": "0.17 eV (21%)"}, "vibrations": "calculated", "log10_prefactor_per_second_at_250_C": 10.7, "notes_on_the_results": {"doubts": ["A stretch of its way has no located saddle, and a higher one may lie there.", "One of its bonds parts where no saddle was located, so its saddle is that of another stage."]}}}}, "inhibitor_layers": {"Ru(0001)": {"form": "a layer of SiC₅H₁₄N from SiMe₃(NMe₂), held by C–Ru and N–Ru bonds (SiMe₃(NMe₂) → SiC₅H₁₄N* + ½ H₂)", "molecules_in_the_cell": 3, "molecules_per_nm2": 1.9, "height_Å": 5.4, "bonds_to_the_face": {"C–Ru": {"for_each_molecule": 3.0, "mean_Å": 2.33}, "N–Ru": {"for_each_molecule": 1.0, "mean_Å": 2.34}}, "share_of_the_face_hidden_from_above": 0.8, "widest_opening_from_above_Å": 1.8, "widest_opening_with_one_missing_Å": 7.6, "energy_of_adding_the_first_eV": {"r²SCAN+rVV10": -1.65, "rev-vdW-DF2": -1.35, "optB88-vdW": -1.29, "spread": "0.36 eV (22%)"}, "loss_by_heat": {"equation": "C₅H₁₄NSi* → CH₂* + C₄H₁₂NSi*", "doubts": ["Only the scission of one of each molecule's Si–C bonds was searched. Its other bonds may part far sooner.", "Some of these results are doubtful; see the notes after them."], "reaction_energy_eV": {"r²SCAN+rVV10": -0.73, "rev-vdW-DF2": -0.68, "optB88-vdW": -0.59, "spread": "0.14 eV (19%)"}, "vibrations": "calculated and estimated", "log10_rate_of_crossing_its_top_per_molecule_per_second": {"r²SCAN+rVV10": [10.1, 10.6, 11.0], "rev-vdW-DF2": [10.3, 10.8, 11.1], "optB88-vdW": [9.4, 10.1, 10.5], "spread": [0.9, 0.7, 0.6]}, "notes_on_the_results": {"doubts": ["By r²SCAN+rVV10 at 250 °C its product mostly falls back, so its rate of crossing is an upper limit on its decomposing by this path.", "Another proposed path, which might be lower, came to nothing in DFT.", "In C₅H₁₄NSi* → CH₂* + C₄H₁₂NSi* nothing was followed to the gas. Its products were reached by no joined path, and may still lie far above their lowest places. So the molecule may decompose nearly as fast as it crosses that top.", "Its reaction energy is that of a lower form of the product, to which no way was calculated."]}}, "loss_by_H₂": {"equation": "C₅H₁₄NSi* + H₂ → SiMe₃(NMe₂) + H*", "doubts": ["Some of these results are doubtful; see the notes after them."], "reaction_energy_with_the_by_product_in_the_gas_eV": {"r²SCAN+rVV10": 0.61, "rev-vdW-DF2": 0.45, "optB88-vdW": 0.54, "spread": "0.16 eV (26%)"}, "vibrations": "calculated", "log10_rate_per_molecule_per_second": {"r²SCAN+rVV10": [-1.6, 2.5, 4.5], "rev-vdW-DF2": [1.6, 3.6, 3.9], "optB88-vdW": [2.0, 3.4, 3.5], "spread": [3.6, 1.1, 1.0]}, "notes_on_the_results": {"doubts": ["Its path passes through a minimum at -1.14 eV in r²SCAN+rVV10, and its rate includes the wait there, with another state's vibrations standing in for that minimum's.", "This is of H₂'s binding. The face has rearranged under the bound molecule, in that 2 of its Ru–C and 1 of its Ru–H bonds parted. The binding includes that, and no barrier to it was searched for.", "This is of H₂'s binding. The bound molecule has a bond far longer than in the gas (H–H, by 31%), so it's only loosely called whole.", "The layer is crowded, in that its weakest molecule gains 0.4 eV less than a lone one in r²SCAN+rVV10. Any one molecule's loss can relieve that, so a fast loss may only thin the layer."]}}}, "hydroxylated Si₃N₄": {"form": "a layer of SiC₃H₉ from SiMe₃(NMe₂), held by Si–O bonds, in place of some of the face's H (SiMe₃(NMe₂) + H* → SiC₃H₉* + C₂H₇N)", "molecules_in_the_cell": 3, "molecules_per_nm2": 2.0, "height_Å": 3.3, "bonds_to_the_face": {"Si–O": {"for_each_molecule": 1.0, "mean_Å": 1.66}}, "share_of_the_face_hidden_from_above": 0.67, "widest_opening_from_above_Å": 1.6, "widest_opening_with_one_missing_Å": 8.0, "face's_protons_left_in_the_cell": {"N–H": 9, "O–H": 6}, "energy_of_adding_the_first_eV": {"r²SCAN+rVV10": -1.01, "rev-vdW-DF2": -0.94, "optB88-vdW": -1.08, "HSE06-D3(BJ)": -1.11, "ωB97M-V": -1.07, "spread": "0.17 eV (17%)"}, "loss_by_heat": {"equation": "C₃H₉OSi* + H* → C₃H₁₀OSi", "reaction_energy_with_the_by_product_in_the_gas_eV": {"r²SCAN+rVV10": 4.35, "rev-vdW-DF2": 4.04, "optB88-vdW": 4.3, "HSE06-D3(BJ)": 4.49, "ωB97M-V": 4.44, "spread": "0.45 eV (10%)"}, "vibrations": "calculated", "log10_rate_per_molecule_per_second": {"r²SCAN+rVV10": [-31.3, -21.7, -15.1], "rev-vdW-DF2": [-27.7, -18.7, -12.7], "optB88-vdW": [-30.7, -21.1, -14.7], "HSE06-D3(BJ)": [-33.0, -23.0, -16.3], "ωB97M-V": [-32.4, -22.6, -15.9], "spread": [5.3, 4.3, 3.6]}, "notes_on_the_results": {"doubts": ["Its energy rises all the way to its products, with no transition state."]}}, "loss_by_H₂": {"equation": "C₃H₉Si* + H₂ → C₃H₁₀Si + H*", "reaction_energy_with_the_by_product_in_the_gas_eV": {"r²SCAN+rVV10": 1.42, "rev-vdW-DF2": 1.36, "optB88-vdW": 1.6, "HSE06-D3(BJ)": 1.44, "ωB97M-V": 1.49, "spread": "0.24 eV (17%)"}, "vibrations": "calculated", "log10_rate_per_molecule_per_second": {"r²SCAN+rVV10": [-27.7, -21.7, -17.6], "rev-vdW-DF2": [-26.8, -20.9, -17.0], "optB88-vdW": [-27.7, -21.7, -17.6], "HSE06-D3(BJ)": [-27.9, -21.8, -17.7], "ωB97M-V": [-29.5, -23.1, -18.8], "spread": [2.7, 2.2, 1.8]}}}}, "precursor_on_a_full_layer": {"Ru(0001)": {"note": "These take the layer as given, though r²SCAN+rVV10 doesn't show it to stay at 150 or 250 or 350 °C.", "not_searched": ["The clean face's reaction Ru(EtCp)₂ → Ru(EtCp)* + EtCp* wasn't searched here."], "whole_molecule": {"shortest_distances_Å": {"its H to an inhibitor's H": 2.06}, "height_of_its_Ru_above_the_undisturbed_layer's_highest_heavy_atom_Å": 2.9, "bader_charge_of_the_bound_molecule_e": -0.01, "binding_energy_eV": {"r²SCAN+rVV10": -0.63, "rev-vdW-DF2": -0.56, "optB88-vdW": -0.82, "spread": "0.26 eV (41%)"}, "vibrations": "estimated", "desorption": {"log10_rate_constant_per_second": {"r²SCAN+rVV10": [12.0, "at once", "at once"], "rev-vdW-DF2": [12.8, "at once", "at once"], "optB88-vdW": [9.8, 11.4, 12.5], "spread": [3.0, null, null]}}}, "fastest_reaction_by_r²SCAN+rVV10_at_250_C": {"equation": "Ru(EtCp)₂ → C₁₄H₁₇Ru* + H*, by C–H scission", "doubts": ["Some of these results are doubtful; see the notes after them."], "sort": "scission of one of its C–H bonds", "lengths_at_its_top_Å": {"C–H, parting": 1.51}, "reaction_energy_eV": {"r²SCAN+rVV10": -0.47, "rev-vdW-DF2": -0.14, "optB88-vdW": -0.47, "spread": "0.33 eV (70%)"}, "vibrations": "estimated", "log10_prefactor_per_second_at_250_C": 12.6, "notes_on_the_results": {"doubts": ["By r²SCAN+rVV10 at 250 °C its H could return within a second, so its rate holds only if that H is carried off.", "The search moved inhibitors by up to 2.6 Å across the face, and the energies include that. No barrier to those moves was calculated, so the layer may block more than this shows."]}}}, "hydroxylated Si₃N₄": {"cell": "1.50 nm², with 186 atoms in the slab and its layer, 1×1 k-points and a cutoff of 540 eV", "whole_molecule": {"shortest_distances_Å": {"its Ru to an inhibitor's H": 3.13}, "height_of_its_Ru_above_the_undisturbed_layer's_highest_heavy_atom_Å": 3.5, "bader_charge_of_the_bound_molecule_e": 0.01, "binding_energy_eV": {"r²SCAN+rVV10": -0.64, "rev-vdW-DF2": -0.56, "optB88-vdW": -0.85, "HSE06-D3(BJ)": -0.7, "ωB97M-V": -0.74, "spread": "0.29 eV (45%)"}, "vibrations": "estimated", "desorption": {"log10_rate_constant_per_second": {"r²SCAN+rVV10": [12.0, "at once", "at once"], "rev-vdW-DF2": [12.9, "at once", "at once"], "optB88-vdW": [9.4, 11.1, 12.3], "HSE06-D3(BJ)": [11.3, 12.6, "at once"], "ωB97M-V": [10.8, 12.2, "at once"], "spread": [3.5, null, null]}}}, "fastest_reaction_by_r²SCAN+rVV10_at_250_C": {"equation": "O–H* + Ru(EtCp)₂ → O–Ru(EtCp)* + EtCpH", "doubts": ["Some of these results are doubtful; see the notes after them."], "sort": "exchange of its EtCp with the face's O–H", "lengths_at_its_top_Å": {"O–H, parting": 2.03, "H–C, forming": 1.1, "Ru–O, forming": 2.83}, "reaction_energy_with_the_by_product_in_the_gas_eV": {"r²SCAN+rVV10": 2.62, "rev-vdW-DF2": 2.66, "optB88-vdW": 2.32, "HSE06-D3(BJ)": 2.72, "ωB97M-V": 2.66, "spread": "0.40 eV (15%)"}, "vibrations": "estimated", "log10_prefactor_per_second_at_250_C": 11.8, "notes_on_the_results": {"doubts": ["Its saddle wasn't followed down to the reactants and the products."]}}}}, "precursor_on_a_layer_with_one_molecule_missing": {"Ru(0001)": {"note": "These take the layer as given, though r²SCAN+rVV10 doesn't show it to stay at 150 or 250 or 350 °C.", "not_searched": ["No further reaction was searched, since in the learned potential the precursor reacts freely with the face itself."], "whole_molecule": {"shortest_distances_Å": {"its H to the face's Ru": 1.79, "its Ru to the face's Ru": 2.47}, "height_of_its_Ru_above_the_undisturbed_layer's_highest_heavy_atom_Å": -2.6, "bader_charge_of_the_bound_molecule_e": -0.33, "binding_energy_eV": {"r²SCAN+rVV10": -0.91, "rev-vdW-DF2": -0.58, "optB88-vdW": -0.83, "spread": "0.33 eV (36%)"}, "vibrations": "estimated", "desorption": {"log10_prefactor_per_second_at_250_C": 18.0, "log10_rate_constant_per_second": {"r²SCAN+rVV10": [6.7, 8.9, 10.3], "rev-vdW-DF2": [10.6, 12.0, 13.0], "optB88-vdW": [7.6, 9.6, 10.9], "spread": [3.9, 3.1, 2.7]}}}, "fastest_reaction_by_r²SCAN+rVV10_at_250_C": {"equation": "Ru(EtCp)₂ → C₁₄H₁₇Ru* + H*, by C–H scission", "doubts": ["Some of these results are doubtful; see the notes after them."], "sort": "scission of one of its C–H bonds", "lengths_at_its_top_Å": {"C–H, parting": 1.4}, "reaction_energy_eV": {"r²SCAN+rVV10": -1.36, "rev-vdW-DF2": -0.99, "optB88-vdW": -1.31, "spread": "0.37 eV (27%)"}, "vibrations": "estimated", "notes_on_the_results": {"doubts": ["By r²SCAN+rVV10 at 250 °C its H could return within a second, so its rate holds only if that H is carried off.", "Its saddle wasn't followed down to the reactants and the products."]}}}, "hydroxylated Si₃N₄": {"cell": "1.50 nm², with 174 atoms in the slab and its layer, 1×1 k-points and a cutoff of 540 eV", "whole_molecule": {"shortest_distances_Å": {"its Ru to the face's H": 2.66}, "height_of_its_Ru_above_the_undisturbed_layer's_highest_heavy_atom_Å": 0.9, "bader_charge_of_the_bound_molecule_e": 0.05, "binding_energy_eV": {"r²SCAN+rVV10": -1.11, "rev-vdW-DF2": -0.99, "optB88-vdW": -1.39, "HSE06-D3(BJ)": -1.17, "ωB97M-V": -1.24, "spread": "0.40 eV (36%)"}, "vibrations": "estimated", "desorption": {"log10_prefactor_per_second_at_250_C": 18.2, "log10_rate_constant_per_second": {"r²SCAN+rVV10": [6.3, 8.6, 10.1], "rev-vdW-DF2": [7.8, 9.8, 11.2], "optB88-vdW": [3.0, 5.9, 7.9], "HSE06-D3(BJ)": [5.6, 8.1, 9.7], "ωB97M-V": [4.8, 7.4, 9.1], "spread": [4.8, 3.9, 3.3]}}}}}, "comparison": {"about": "These are calculated steps on ideal slabs, and no forecast of whether or where a film grows, even where the methods agree. A rule that we built on such steps called 22 of 50 published cases of selective deposition rightly (44%), where always saying “no selectivity” gets 25. What follows comes from the same states as the rates above. The precursor's uptake is how often an empty site gains it for at least a second. Where the bound molecule stays that long, every collision is assumed to count, less any that a calculated saddle before that state turns back. Otherwise it's the collisions times the chance of its likeliest reaction that leaves its central atom there. It has a range where a product can fall back or carry that atom off, or where the whole molecule, if it ignored its neighbours, would fill most sites but leaves within a second, as the further step that uses that state up takes a second or no time. Where r²SCAN+rVV10 has a by-product leave within that second, its calculated exit is the further step, and gives no range. By our own criterion the inhibitor stays where a lone molecule takes the layer's form within 100 s at 100 Pa, and then can't return to the gas within a second. A form that loses an H to a metal, or an acidic one to a bare metallic nitride's N or a metal's adsorbed O (whose hop to the metal is assumed), stays instead unless it's over 0.2 eV uphill in free energy, with that H adsorbed or gone as H₂ at 0.1 Pa, and always where we lack the H's energy. The layer is then taken to be complete, unless heat removes one of its molecules, or takes one over the top of a scission on a metal (other than a β hydrogen's), within a second, which may only thin it, and the precursor then has no rate. Nor has it where a form that wouldn't last crosses such a top, or loses one of two fragments other than H, sooner than it returns to the gas. Otherwise, where no form stays the surface is taken to be clean, though a few molecules may still break there, and where only another form does, whose layer wasn't calculated, the precursor has no rate. A layer is full by our own cut-off on what a further molecule gains, and a missing molecule's site is as it was before the inhibitor came. Further bonds, cross-links and reactions of a molecule's leftover ligands are left out, and only a few sorts of loss were searched. A form that has given off a by-product is assumed not to return, though on a hydroxylated oxide it might, by taking a neighbouring OH's proton.", "the_inhibitor's_fate": {"Ru(0001)": {"note": "These leave out a possible way of decomposing, which wasn't searched.", "r²SCAN+rVV10": ["thins or decomposes", "thins or decomposes", "thins or decomposes"], "rev-vdW-DF2": ["thins or decomposes", "thins or decomposes", "thins or decomposes"], "optB88-vdW": ["thins or decomposes", "thins or decomposes", "thins or decomposes"]}, "hydroxylated Si₃N₄": {"r²SCAN+rVV10": ["stays", "stays", "stays"], "rev-vdW-DF2": ["stays", "stays", "stays"], "optB88-vdW": ["stays", "stays", "stays"], "HSE06-D3(BJ)": ["stays", "stays", "stays"], "ωB97M-V": ["stays", "stays", "stays"]}}, "log10_of_the_precursor's_uptake_on_Ru(0001)_over_that_on_hydroxylated Si₃N₄": {"without the inhibitor": {"r²SCAN+rVV10": [23.1, 18.5, 15.3], "rev-vdW-DF2": [22.0, 17.6, 14.6], "optB88-vdW": [19.1, 15.2, 12.5], "spread": [4.0, 3.3, 2.8]}}, "at_250_C": {"the inhibitor": "By r²SCAN+rVV10, on Ru(0001) the inhibitor thins or decomposes, and on hydroxylated Si₃N₄ it stays. On Ru(0001) heat breaks up a better-held molecule of the layer in very roughly 10^-11 s (C₅H₁₄NSi* → CH₂* + C₄H₁₂NSi*, -0.7 eV), though its fragments may rejoin. What that leaves can differ from the calculated gap. On Ru(0001) H₂ removes a better-held molecule of the layer in about 10^-3 s (C₅H₁₄NSi* + H₂ → SiMe₃(NMe₂) + H*, +0.6 eV), which may only thin it, as it's crowded. What that leaves can differ from the calculated gap. On hydroxylated Si₃N₄ one more molecule would still lower the free energy, by about 0.3 eV, so a real layer may be denser, and may block better.", "without the inhibitor": "By r²SCAN+rVV10, on Ru(0001) the precursor binds by 3.2 eV and stays, and is assumed to be taken up at every collision, which is an upper limit, as any barrier on its way in is left out. On Ru(0001) its bound state already has a bond far longer than in the gas, and so is partly reacted. On hydroxylated Si₃N₄ the precursor is taken up by reacting (O–H* + Ru(EtCp)₂ → O–Ru(EtCp)* + EtCpH), at under 10^-10 s⁻¹. On hydroxylated Si₃N₄ that reaction may have an easier way than the one that is given, so the rate may be too low. Its calculated uptake is at least tenfold faster on Ru(0001) by all 3 methods."}}}